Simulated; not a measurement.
{"formula": "Sr2IrPdIn4", "space_group": "Amm2", "property": "orbital make-up of the electronic states", "method": {"name": "r²SCAN, with Löwdin's projections of the states", "program": "our DFT code", "known_error": "In our tests on 61 crystals, our DFT code and VASP agreed within 0.05 eV on a centre and 1 point on a share nine times in ten, but another choice of orbitals often changes a share by 10 to 60% of itself, and typically moves a centre by 0.1 eV, or by 0.3 for an early metal's d and 0.7 for a metal's p."}, "notes": ["Our DFT code projects the states on free atoms' orbitals, made orthogonal by Löwdin's method, and our own script averages over energy, so counts and shares are approximate.", "A shell's centre is the mean energy of the middle 80% of its filled states, over all its element's atoms, and its marks are the means around their 10% and 90% points. Its count includes its share of the bonds, so a formally empty shell has one too.", "Energies are from the Fermi level, and states are counted down to −12 eV, or −17 for In 5s and In 5p. A shell may have gaps between its marks, so its centre is a mean and needn't be a level. Weight in a distant band can pull a mark far out, and the centre too.", "Densities of states are of both spins, and are converged to about 5%, except beside narrow peaks and in dips. Those at the Fermi level are averaged over about 0.1 eV, so beside a steep edge they take in its tail.", "The rest of the states lies in shells that aren't named, such as most elements' outer s, or in no orbital, as between the atoms. Most metals' empty p shells aren't projected on, so their neighbours' counts and shares take in part of that weight.", "The empty d shell of Sr is projected on for the shares, and not for the counts.", "The d shell of Sr is wide enough to take in part of the neighbours' states, so its weight at the Fermi level can be too high.", "These states are calculated without spin–orbit coupling, which would split In 5p and Ir 5d."], "structure": {"cell": {"a": 7.949, "b": 4.485, "c": 10.986}, "sites": [["Sr", "2a", 0, 0, 0], ["Sr", "2b", 0.5, 0, 0.1179], ["Ir", "2a", 0, 0, 0.2779], ["Pd", "2b", 0.5, 0, 0.8403], ["In", "4c", 0.1926, 0, 0.7161], ["In", "4c", 0.3021, 0, 0.4034]], "relaxed_in": "r²SCAN", "starting_structure": "a calculated one from the Open Quantum Materials Database"}, "values": {"filled_shells": {"Ir 5d": {"electrons_per_atom": 8.3, "centre_eV": -2.1, "lower_mark_eV": -3.6, "upper_mark_eV": -0.9}, "Pd 4d": {"electrons_per_atom": 9.4, "centre_eV": -3.18, "lower_mark_eV": -4.2, "upper_mark_eV": -2.2}, "In 5s": {"electrons_per_atom": 1.3, "centre_eV": -5.65, "lower_mark_eV": -7.9, "upper_mark_eV": -1.7}, "In 5p": {"electrons_per_atom": 2.3, "centre_eV": -2.61, "lower_mark_eV": -6.2, "upper_mark_eV": -0.4}}, "states_at_the_fermi_level_per_eV_per_atom": 0.42, "mean_states_per_eV_per_atom_in_ranges_from_the_fermi_level": {"−1.5 to 0 eV": 0.54, "−0.3 to 0 eV": 0.45, "0 to 0.3 eV": 0.42, "0 to 1.5 eV": 0.38}, "shares_at_the_fermi_level_percent": {"In 5p": 47, "Sr 4d": 19, "Ir 5d": 17, "In 5s": 6, "Pd 4d": 4, "the rest": 8}, "states_at_the_fermi_level_per_eV_per_atom_of_its_element": {"Sr 4d": 0.32, "Ir 5d": 0.56, "Pd 4d": 0.12, "In 5s": 0.055, "In 5p": 0.4}}, "ground_state": {"method": "r²SCAN", "program": "our DFT code", "energy_above_hull_meV_per_atom": 1, "magnetic_order": "none"}, "notes_on_the_results": {"notes": ["Within 1.5 eV of the Fermi level the density of states, per eV and atom and averaged over about 0.1 eV, is highest (0.64) at −1.35 eV. Within 1.5 eV of the Fermi level it is lowest (0.26) at +1.35 eV."]}, "run_times": {"this_property": ["Our DFT code, r²SCAN single point with density of states, 2 runs (8 atoms, 405 k-points, 2,304-point k-mesh for the density of states): 60 to 80 s each on 16 vCPUs (AMD EPYC).", "Of these, the runs added for the analysis of the shells (methods run: r²SCAN) used 21 vCPU-minutes.", "Of these, the runs added for the analysis of the Fermi level (methods run: r²SCAN) used 16 vCPU-minutes.", "A calculation may also rest on runs that weren't added for it."]}}